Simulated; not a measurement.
{"formula": "MoCo2Ir", "space_group": "Cmcm", "property": "magnetocrystalline anisotropy and orbital moments", "method": {"name": "r²SCAN with spin–orbit coupling, in the projected form, by second variation, summed by tetrahedra, without the spins' canting", "program": "dft", "known_error": "On 20 ferromagnetic metals in our tests, given their measured structures and orders, it had the measured easy direction for 16 and the anisotropy constant within a factor of two for 10, but another order can reverse its sign. r²SCAN has no unique form for spins that can tilt. On 60 random magnets with small cells, in the DFT code but with smearing, older PAW data and coarser k-meshes, the spin–orbit part in its multicollinear form, which we trust less, differed from the projected form's by a median of 21%, and had the other sign for 6."}, "notes": ["With so heavy an element, second variation can be a third off a self-consistent result.", "The anisotropy is for 0 K, and includes the dipolar energy. We haven't tested the orbital moments against measurements.", "The remaining notes are on the crystal's structure and ground state.", "r²SCAN puts the magnetic metals Cr, Fe and Co too low in energy beside many of their compounds, so one that has been made can seem unstable, most of all where that element is among its competing phases.", "r²SCAN can give a metal moments that are too large, or that the real one lacks, and can choose the wrong order."], "values": {"anisotropy_constant_MJ_per_m3": 4.16, "anisotropy_energy_meV_per_magnetic_atom": 0.65, "easy_axis": "c", "hard_axis": "a", "direction_is_clear_of_the_k_point_error": true, "orbital_moments_μB": {"spins along c": {"Mo": 0.007, "Co": 0.054, "Ir": -0.01}, "spins along b": {"Mo": -0.005, "Co": 0.051, "Ir": 0.01}}}, "structure": {"cell": {"a": 5.336, "b": 8.961, "c": 4.216}, "sites": [["Mo", "4c", 0, 0.1633, 0.25], ["Co", "8g", 0.2454, 0.9212, 0.25], ["Ir", "4c", 0, 0.6621, 0.25]], "relaxed_in": "r²SCAN", "starting_structure": "a calculated one from the Open Quantum Materials Database"}, "ground_state": {"method": "r²SCAN", "program": "dft", "energy_above_hull_meV_per_atom": 84, "magnetic_order": "antiferromagnetic"}, "notes_on_the_results": {"notes": ["In the calculated order, spins are parallel out to 3.65 Å, and opposed in half of the Co–Co pairs at 3.72 Å and in none at 4.22 Å. The real crystal's pattern can be another.", "Spin–orbit coupling is added to the collinear state by second variation. In r²SCAN the spin moments within atomic spheres are Mo ±0.14, Co ±1.37, Ir ±0.09 μB.", "The easiest direction is c. Spins along b cost 0.65 meV per magnetic atom more, and along a, the hardest, 0.75. The barrier between the first two is K = 4.16 MJ/m³, to within about 0.24 from the k-points and how they are summed.", "In meV per magnetic atom, the energy along b less that along c is made of +0.56 from spin–orbit coupling in second variation with smearing, +0.08 from removing the smearing and +0.02 from the dipolar fields between the atoms (without a sample's shape). Half the change in each element's spin–orbit energy is Mo −0.03, Co −0.17, Ir +0.74. That splits what two elements cause together equally between them, and would add up to the first part if second order were exact.", "Orbital moments are means over a site's atoms, projected on orthogonalised (Löwdin) atomic orbitals, in second variation, and positive where parallel to the atom's spin.", "The dipolar part is summed over the spin density of the run without spin–orbit coupling. It leaves out each atom's field on itself, taking an atom to be all the points that lie nearest to it.", "In its projected form, r²SCAN sees the spin density only along the direction that is being tested, so a tilt of the spins away from that direction has no exchange field. Symmetry lets the spins cant when they lie along some of these directions. The projected form leaves out the energy of that canting, which can exceed the whole anisotropy, and reverse its sign.", "The finest k-mesh has 5,832 points. The directions' energies are summed on it by tetrahedra, which have no smearing but converge more slowly with the k-mesh. The density, the spin and orbital moments and the elements' shares have a Gaussian smearing of 0.1 eV. The PAW data and the cutoff, of 627 eV, are the defaults of the DFT code."]}, "run_times": {"this_property": ["r²SCAN single point (16 atoms, 216 k-points, spin-polarised): 20 s on 8 vCPUs (Intel Xeon).", "NumPy and SciPy, dipolar sum over the spin density: 3 s on 8 vCPUs (Intel Xeon).", "r²SCAN single point with force-theorem magnetic anisotropy, continued from the converged state, 2 runs (16 atoms, 216 k-points, spin-polarised): 13 min (1,728-point k-mesh for the non-self-consistent bands) and 25 min (5,832-point k-mesh for the non-self-consistent bands) on 8 vCPUs (Intel Xeon).", "Together these used 5.1 vCPU-hours."]}}